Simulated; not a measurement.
{"formula": "LiPu4F10", "space_group": "P-1", "property": "magnetic ground state among collinear orders", "method": {"name": "r²SCAN", "program": "dft", "known_error": "On compounds of Ce, Yb and the actinides in our tests, it told rightly whether a magnet has a net moment or is an antiferromagnet in 29 of 41, and gave moments to 30 of 43 that have no magnetic order."}, "notes": ["The moments are spins alone, and a site's is that within a sphere whose radius is about 0.4 of its atom's shortest bond.", "A label such as Pu2 counts that element's sites, in the structure's order.", "The values with spin–orbit coupling rest on a further run, with no atom moved and the spins started along c. All the others leave it out. A small change in an actinide's spin doesn't show that the coupling matters little.", "The polarisation is averaged over about 0.1 eV.", "A partly filled 5f shell has several states in r²SCAN, and a calculation can end in one that is up to 0.1 eV per atom above the lowest, with another gap and another ranking of the magnetic orders. In our tests, r²SCAN's volumes for metals with moments on plutonium ran from 6% too small to 10% too large. An order of the 5f electrons can distort a crystal far more here than it really does: in our tests it strained a cubic one by 3.5%.", "The moments on plutonium are the spins alone, without the orbital moment, which opposes the spin and is usually as large or larger. The real moments on plutonium, and their order, may be quite different, and in many such metals they vanish. With five 5f electrons plutonium's real moment is about 1 μB at most, and with six it is zero, so a larger spin here doesn't mean a larger real moment.", "Without a U, r²SCAN can turn an insulating oxide or halide with moments into a metal.", "r²SCAN can give a metal moments that are too large, or that the real one lacks, and can choose the wrong order."], "caution": "Some of these results are doubtful; see the notes after them.", "structure": {"cell": {"a": 5.628, "b": 6.869, "c": 6.887, "alpha": 79.89, "beta": 68.42, "gamma": 67.73}, "sites": [["Li", "1a", 0, 0, 0], ["Pu", "2i", 0.1791, 0.4084, 0.1707], ["Pu", "2i", 0.3956, 0.8033, 0.3942], ["F", "2i", 0.0234, 0.0917, 0.2954], ["F", "2i", 0.1631, 0.2326, 0.8872], ["F", "2i", 0.2337, 0.5057, 0.5065], ["F", "2i", 0.3568, 0.7067, 0.0853], ["F", "2i", 0.4823, 0.1289, 0.3277]], "relaxed_in": "r²SCAN", "starting_structure": "a calculated one from the Alexandria database"}, "values": {"magnetic_order": "ferromagnetic", "kind_of_order_is_decided_in_this_method": false, "net_moment_μB_per_formula_unit": 23.0, "magnetisation_T": 1.17, "site_moments_μB": {"Pu2": 4.85, "Pu1": 4.95}, "spin_polarisation_at_fermi_level_percent": 100, "whole_band_gap_of_the_insulating_spin_eV": 7.32, "with_spin_orbit": {"sizes_of_spin_moments_μB": {"Pu": 4.72}, "net_spin_moment_μB_per_formula_unit": 22.45}, "without_it_on_the_same_k_points": {"sizes_of_spin_moments_μB": {"Pu": {"from": 4.85, "to": 4.95}}, "net_spin_moment_μB_per_formula_unit": 23.0}, "list_of_orders_from_another_structure_or_filling": [{"order": "spins opposed in 1/4 of the Pu–Pu pairs at 3.97 Å, half at 4.18 Å and none at 5.62 Å", "energy_meV_per_magnetic_atom": -0.3}, {"order": "parallel spins", "energy_meV_per_magnetic_atom": 0}, {"order": "spins opposed in 1/4 of the Pu–Pu pairs at 3.97 Å, all at 4.18 Å and none at 5.62 Å", "energy_meV_per_magnetic_atom": 1.9}, {"order": "spins opposed in half of the Pu–Pu pairs at 3.97 Å, none at 4.18 Å and none at 5.62 Å", "energy_meV_per_magnetic_atom": 4.5}, {"order": "spins opposed in all of the Pu–Pu pairs at 3.97 Å, none at 4.18 Å and none at 5.62 Å", "energy_meV_per_magnetic_atom": 21}]}, "ground_state": {"method": "r²SCAN", "program": "dft", "energy_above_hull_meV_per_atom": 98}, "notes_on_the_results": {"notes": ["By their coarse meshes of k-points, the list's energies can be several meV off.", "The runs in the list of orders had another structure, spin state or filling of the orbitals than the ground state, so their energies don't measure the coupling of its spins.", "The crystal's relaxation began in space group I4/m with 15 atoms in the primitive cell, and didn't keep that symmetry.", "The magnetic order is undecided, since the lowest states are too close to rank with confidence. One of them has opposed spins and no net moment, and the values are for another.", "This is the lowest state found from 11 collinear starts. The list's distances and energies, per Pu, are from rougher runs with fewer k-points, on the structure to which parallel spins first relaxed. With the two compared states relaxed and with the full k-points, the best other state lies 3.1 meV per Pu higher. The list leaves out further states, from +5.0 up.", "Parallel spins gain 28 meV per Pu by a distortion that changes the crystal's symmetry, to which an opposed order led, and the comparison allows for that. Much of that gain may come from another filling of the f orbitals, and not from the atoms' moves.", "It is a half-metal, with its gap in the minority spin. DFT can miss strong correlation in the 5f bands of plutonium, so the real states at the Fermi level may be quite different."]}}